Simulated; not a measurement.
{"property": "binding energies and charge levels of a defect pair", "host": "4H-SiC", "formula": "SiC", "space_group": "P6_3mc", "defect": "S on a site of C next to Ti on a site of Si", "symbol": "S_C–Ti_Si", "method": "The defects' values and the gaps are calculated by DFT, and not measured. The main ones are the hybrid HSE06's, with r²SCAN's beside them where those were obtained. The program is the DFT code, a plane-wave PAW code, at 420 eV, with one mean-value k-point in each supercell. In every functional the cell is held at r²SCAN's lattice, and the host's sites and the distances between them are r²SCAN's. At each charge r²SCAN relaxed many starts in the small cell (sites, bonds made or broken, spins and random moves), and the best of those in the main cell. HSE06 then relaxed the best few at the charges that might be stable, with further starts where a carrier might settle on one atom. In the main cell the lowest states' energies add r²SCAN's change from that k-point to a 2×2×2 mesh. Charged cells have Kumagai and Oba's correction (Phys. Rev. B 89, 195205), by our own code, with the static permittivity. Band edges are the perfect crystal's in the same functional, a hybrid's from a coarse mesh plus r²SCAN's change to a fine one, and they aren't shifted to the measured gap. As a check of the size, r²SCAN's lowest structures were relaxed again in the large cell. There is no spin–orbit coupling, dispersion term or vibrational energy. Each run's spin is collinear and fixed. Open shells with no net spin were tried only on dangling bonds in a covalent crystal, or where some moments had turned over by themselves. Holes on separate anions were mostly tried only with parallel spins, so their net spin is undecided.", "known_error": "Against 60 measured levels of pairs, most of them in Si and none a deep one in an oxide, this method's HSE06 missed by 0.09 eV on average and by at most 0.42, so close levels or spins may be in the wrong order, and 14 of the 60 came out metastable or at or beyond a band's edge. Against 18 measured binding energies HSE06 missed by 0.21 eV on average and by at most 0.74, nearly always binding too strongly. Other functionals' values weren't checked against measurements. Levels in wide-gap oxides and nitrides are probably less sure, since they move with the share of exact exchange. The large cell moved about 95% of r²SCAN's levels and bindings by 0.09 eV or less, though it tends to move a layered host's further. Searching 61 defects again, with three times the random moves, found a lower state in HSE06 for 5 of them, by 0.2 to 0.5 eV, and at 7 of 183 stable charges.", "definitions": "The two parts are nearest neighbours of their kinds of site, and an interstitial lies beside its partner or on an atom beside it. A binding energy is the separate parts' energy less the pair's, so it's positive where they attract. At a fixed charge the parts share it in the cheapest way that their counted states allow, which may leave a hole (h⁺) or an electron (e⁻) to the crystal. At a given Fermi level each has its own stable charge, and electrons come and go at that level. A neutral defect is the lowest of its neutral state and its charged ones with their carriers given to the crystal, at the band's edge or self-trapped. Each charge has the lowest sites, shape and spin that were found for it, so a level may join states on unlike sites. Levels are thermodynamic. Stable charges, structures and unlabelled values are HSE06's. A level at or just beyond an edge is of a localised state, and may lie inside the real gap, above all where HSE06's is too narrow. Another functional's values are for the same charges, from its own valence band, and may lie outside its own gap. They're left out where no such state was obtained in it, or its lowest isn't counted. A state isn't counted if a carrier has over 30% of its weight spread on the far half of the atoms, so shallow, hydrogen-like levels are missing, and such a donor or acceptor shows as charged across the gap. Nor is one in which the host breaks down at an extreme charge, by joining its anions with more holes than the parts bring or by further atoms leaving their sites, though most that have a milder charge's shape do count, as do most pairs with v_O at +2. Such states weren't searched in full. A state's energy is its cell's less the perfect cell's, with its electrons exchanged at the valence band's top and no reservoir for its atoms. Its nearest atoms are in Å from its middle. An atom's moment is the spin in its share of the cell, which can be a neighbour's dangling bond's. A small v is a vacancy.", "notes_with_values_in_HSE06_unless_they_name_another_method": [], "band_gap_eV": {"HSE06": 3.14, "r2SCAN": 2.6}, "binding_energies": {"at_fixed_charge": [{"reaction": "S_C(+2) + Ti_Si(0) → S_C–Ti_Si(+2)", "binding_eV": {"HSE06": 0.83, "r2SCAN": 0.82, "r2SCAN_in_the_large_cell": 0.84}}, {"reaction": "S_C(+1) + Ti_Si(0) → S_C–Ti_Si(+1)", "binding_eV": {"HSE06": 1.53, "r2SCAN": 1.31, "r2SCAN_in_the_large_cell": 1.32}}, {"reaction": "S_C(0) + Ti_Si(0) → S_C–Ti_Si(0)", "binding_eV": {"HSE06": 1.62, "r2SCAN": 1.42, "r2SCAN_in_the_large_cell": 1.43}}], "by_fermi_level_in_HSE06": [{"fermi_level": "the valence band's top", "reaction": "S_C(+2) + Ti_Si(0) → S_C–Ti_Si(+2)", "binding_eV": {"HSE06": 0.83}}, {"fermi_level": "mid-gap", "reaction": "S_C(+2) + Ti_Si(0) → S_C–Ti_Si(+2)", "binding_eV": {"HSE06": 0.83}}, {"fermi_level": "the conduction band's bottom", "reaction": "S_C(0) + Ti_Si(-1) → S_C–Ti_Si(0) + e⁻", "binding_eV": {"HSE06": 1.49}}], "between_neutral_defects_in_HSE06": {"binding_eV": {"HSE06": 1.62}, "with_their_carriers_in_the_crystal": []}, "further_apart_in_r2SCAN": {"charge": 2, "about": "Some pairings beyond nearest neighbours, on the nearest pair's kinds of site, each relaxed once at its spin, with no search. A negative energy means that it's bound more strongly.", "pairings": [{"sites_apart_Å": 3.15, "energy_above_the_nearest_pair_eV": {"r2SCAN": 0.66}}, {"sites_apart_Å": 3.61, "energy_above_the_nearest_pair_eV": {"r2SCAN": 0.79}}, {"sites_apart_Å": 4.4, "energy_above_the_nearest_pair_eV": {"r2SCAN": 0.83}}]}}, "stable_charges_in_HSE06": [2, 1, 0], "charge_transition_levels": [{"transition": "(+2/+1)", "above_valence_band_eV": {"HSE06": 1.87, "r2SCAN": 1.59, "r2SCAN_in_the_large_cell": 1.59}, "below_conduction_band_in_HSE06_eV": 1.27}, {"transition": "(+1/0)", "above_valence_band_eV": {"HSE06": 2.68, "r2SCAN": 2.24, "r2SCAN_in_the_large_cell": 2.23}, "below_conduction_band_in_HSE06_eV": 0.46}], "parts_alone": {"S_C": {"stable_charges_in_HSE06": [2, 1, 0], "charge_transition_levels": [{"transition": "(+2/+1)", "above_valence_band_eV": {"HSE06": 2.57, "r2SCAN": 2.08, "r2SCAN_in_the_large_cell": 2.08}, "below_conduction_band_in_HSE06_eV": 0.57}, {"transition": "(+1/0)", "above_valence_band_eV": {"HSE06": 2.77, "r2SCAN": 2.35, "r2SCAN_in_the_large_cell": 2.34}, "below_conduction_band_in_HSE06_eV": 0.37}]}, "Ti_Si": {"stable_charges_in_HSE06": [0, -1], "charge_transition_levels": [{"transition": "(0/-1)", "above_valence_band_eV": {"HSE06": 3.02, "r2SCAN": 2.75, "r2SCAN_in_the_large_cell": 2.72}, "below_conduction_band_in_HSE06_eV": 0.12}]}}, "states": [{"method": "HSE06, with r²SCAN's change to the finer mesh in its energy", "charge": 2, "stable_for_fermi_levels_eV": [0.0, 1.87], "net_spin_μB": 0, "structure": "One S lies on a 4-fold site of C, with 3 Si at 2.19 Å and 1 Ti at 2.47 Å. One Ti lies 0.76 Å from a 4-fold site of Si, with 4 C at 1.96 to 2.24 Å, 1 S at 2.47 Å and 3 Si at 2.62 Å. Those two atoms are 2.47 Å apart.", "energy_eV": {"HSE06": -2515.308}, "of_which_Kumagai_Oba_correction_eV": 0.895, "nearest_atoms": ["S 0.00 0.00 1.23", "Ti 0.00 0.00 -1.23", "C 0.00 -1.96 -1.14", "C -1.70 0.98 -1.14", "C 1.70 0.98 -1.14", "Si 0.00 2.01 2.11", "Si 1.74 -1.00 2.11", "Si -1.74 -1.00 2.10", "C 0.00 0.00 -3.48", "Si 0.00 -1.90 -3.03", "Si -1.65 0.95 -3.03", "Si 1.65 0.95 -3.03"]}, {"method": "HSE06, with r²SCAN's change to the finer mesh in its energy", "charge": 1, "stable_for_fermi_levels_eV": [1.87, 2.68], "net_spin_μB": 1, "structure": "One S lies on a 4-fold site of C, with 3 Si at 2.17 to 2.19 Å and 1 Ti at 2.39 Å. One Ti lies 0.64 Å from a 4-fold site of Si, with 4 C at 1.97 to 2.40 Å, 1 S at 2.39 Å and 1 Si at 2.64 Å. Those two atoms are 2.39 Å apart. Its largest moments, in μB, are 0.74 on Ti.", "energy_eV": {"HSE06": -2513.435}, "of_which_Kumagai_Oba_correction_eV": 0.288, "nearest_atoms": ["S 0.02 -0.02 1.19", "Ti -0.02 0.02 -1.19", "C -1.73 0.98 -1.24", "C 1.78 0.97 -1.25", "C 0.03 -2.02 -1.25", "Si 0.03 1.98 2.03", "Si -1.72 -1.03 2.03", "Si 1.77 -1.03 2.03", "C 0.03 -0.03 -3.59"]}, {"method": "HSE06, with r²SCAN's change to the finer mesh in its energy", "charge": 0, "stable_for_fermi_levels_eV": [2.68, 3.14], "net_spin_μB": 2, "structure": "One S lies on a 4-fold site of C, with 3 Si at 2.16 to 2.17 Å and 1 Ti at 2.31 Å. One Ti lies 0.57 Å from a 4-fold site of Si, with 4 C at 2.05 to 2.50 Å and 1 S at 2.31 Å. Those two atoms are 2.31 Å apart. Its largest moments, in μB, are 1.23 on Ti and 0.11 on S.", "energy_eV": {"HSE06": -2510.755}, "of_which_Kumagai_Oba_correction_eV": 0, "nearest_atoms": ["S 0.00 0.00 1.15", "Ti 0.00 0.00 -1.15", "C -0.01 -2.05 -1.30", "C -1.78 1.02 -1.30", "C 1.78 1.03 -1.30", "Si 1.72 -0.99 2.00", "Si 0.00 1.99 2.00", "Si -1.73 -1.00 2.00", "C 0.00 0.00 -3.65"], "next_state_found": {"method": "HSE06", "higher_by_eV": {"HSE06": 0.44}, "net_spin_μB": 0, "structure": "One S lies on a 4-fold site of C, with 3 Si at 2.16 to 2.19 Å and 1 Ti at 2.33 Å. One Ti lies 0.62 Å from a 4-fold site of Si, with 4 C at 1.95 to 2.45 Å, 1 S at 2.33 Å and 1 Si at 2.62 Å. Those two atoms are 2.33 Å apart."}}, {"method": "HSE06, with r²SCAN's change to the finer mesh in its energy", "charge": -2, "stable_for_fermi_levels_eV": null, "net_spin_μB": 2, "structure": "One Ti lies 0.59 Å from a 4-fold site of Si, with 4 C at 2.06 to 2.50 Å and 1 S at 2.37 Å. One S lies on a 4-fold site of C, with 3 Si at 2.14 to 2.49 Å and 1 Ti at 2.37 Å. Those two atoms are 2.37 Å apart. Of the host's other atoms, these have drawn together: Si–Si from 3.08 to 2.48 Å and Si–Si from 3.08 to 2.49 Å. Its largest moments, in μB, are 1.23 on Ti.", "energy_eV": {"HSE06": -2503.576}, "of_which_Kumagai_Oba_correction_eV": 0.317}], "search": {"charges_tried": [-2, -1, 0, 1, 2, 3, 4], "r2SCAN_relaxations_in_the_small_cell": 407, "r2SCAN_relaxations_in_the_main_cell": 28, "HSE06_relaxations": 12}, "host_crystal": {"lattice": "relaxed in r²SCAN", "primitive_cell_Å": ["3.0775 0.0000 0.0000", "-1.5388 2.6652 0.0000", "0.0000 0.0000 10.0765"], "atoms_Å": ["Si 0.0000 0.0000 10.0762", "Si 0.0000 0.0000 5.0380", "Si 0.0000 1.7768 2.5194", "Si 1.5388 0.8884 7.5577", "C 0.0000 0.0000 1.8885", "C 0.0000 0.0000 6.9268", "C 0.0000 1.7768 4.4143", "C 1.5388 0.8884 9.4526"], "static_permittivity_in_r2SCAN_xx_yy_zz": [9.7, 9.7, 10.4], "supercells": {"small": {"atoms": 96, "nearest_image_Å": 10.7}, "main": {"atoms": 160, "nearest_image_Å": 12.3, "matrix": [[0, 4, 0], [2, -1, -1], [-5, -2, 0]], "k_point": [0.188, 0.145, 0.25]}, "large": {"atoms": 320, "nearest_image_Å": 15.9}}}, "run_times": ["search of many r²SCAN relaxations, four at a time, in the small cell, 10 runs (96 atoms): 532 to 1,601 s each on 16 vCPUs (AMD EPYC).", "r²SCAN relaxation, in the main cell, 32 runs: 28 to 193 s each on 8 vCPUs (AMD EPYC, Intel Xeon).", "HSE06 band edges, in the primitive cell (8 atoms): 8 s on 32 vCPUs (AMD EPYC).", "r²SCAN band edges, in the primitive cell, 2 runs (8 atoms): 6 to 10 s each on 32 vCPUs (AMD EPYC).", "HSE06 relaxation, in the main cell, 13 runs: 5 to 18 s each on one H100.", "r²SCAN single point, in the main cell on 2×2×2 k-points, 16 runs: 35 to 87 s each on 16 vCPUs (AMD EPYC, Intel Xeon).", "r²SCAN single point, in the main cell, 6 runs: 21 to 56 s each on 8 vCPUs (AMD EPYC).", "r²SCAN relaxation, in the large cell: 31 s on 32 vCPUs (AMD EPYC).", "r²SCAN relaxation, in the large cell, 3 runs: 5 to 7 s each on one H100."]}